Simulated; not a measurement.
{"formula": "NiZn2", "space_group": "Cmcm", "property": "Bader charges", "method": {"name": "r²SCAN, with Bader's analysis of the density", "program": "our DFT code", "known_error": "In our tests on over 100 crystals, our DFT code's and VASP's mean charges of an element differed by 0.01 e in the median, and by about 0.3 e at most, in perchlorates, where our DFT code's match a calculation with all the electrons."}, "notes": ["A Bader charge is not an oxidation state: in a salt it's usually smaller, and in an alloy it also counts how the atoms share the space.", "Our own script averages the atoms' charges, and gives any maximum of the density on a bond between two like atoms of a non-metal or metalloid to those atoms.", "Electrons between the atoms, as in an electride, count as an atom's unless the density has a maximum there."], "values": {"mean_charges_e": {"Ni": -0.3, "Zn": 0.15}, "mean_basin_volumes_Å3": {"Ni": 12.7, "Zn": 12.0}}, "structure": {"cell": {"a": 2.641, "b": 13.26, "c": 4.185}, "sites": [["Ni", "4c", 0, 0.1115, 0.25], ["Zn", "4c", 0, 0.4453, 0.25], ["Zn", "4c", 0, 0.7755, 0.25]], "relaxed_in": "r²SCAN", "starting_structure": "a calculated one from the Open Quantum Materials Database"}, "ground_state": {"method": "r²SCAN", "program": "our DFT code", "energy_above_hull_meV_per_atom": 31, "magnetic_order": "none"}, "run_times": {"this_property": ["Our DFT code, r²SCAN single point with Bader charges (6 atoms, 1,260 k-points): 31 s on 4 vCPUs (Intel Xeon)."]}}